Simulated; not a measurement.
{"formula": "Fe5Co6Ir", "space_group": "Cmmm", "property": "orbital make-up of the electronic states", "method": {"name": "r²SCAN, with Löwdin's projections of the states", "program": "our DFT code", "known_error": "In our tests on 61 crystals, our DFT code and VASP agreed within 0.05 eV on a centre and 1 point on a share nine times in ten, but another choice of orbitals often changes a share by 10 to 60% of itself, and typically moves a centre by 0.1 eV, or by 0.3 for an early metal's d and 0.7 for a metal's p."}, "notes": ["Our DFT code projects the states on free atoms' orbitals, made orthogonal by Löwdin's method, and our own script averages over energy, so counts and shares are approximate.", "A shell's centre is the mean energy of the middle 80% of its filled states, over all its element's atoms, and its marks are the means around their 10% and 90% points. Its count includes its share of the bonds, so a formally empty shell has one too.", "Energies are from the Fermi level, and states are counted down to −12 eV. A shell may have gaps between its marks, so its centre is a mean and needn't be a level. Weight in a distant band can pull a mark far out, and the centre too.", "Densities of states are of both spins, and are converged to about 5%, except beside narrow peaks and in dips. Those at the Fermi level are averaged over about 0.1 eV, so beside a steep edge they take in its tail.", "The rest of the states lies in shells that aren't named, such as most elements' outer s, or in no orbital, as between the atoms. Most metals' empty p shells aren't projected on, so their neighbours' counts and shares take in part of that weight.", "These states are calculated without spin–orbit coupling, which would split Ir 5d.", "The remaining notes are on the crystal's structure and ground state.", "r²SCAN puts the magnetic metals Cr, Fe and Co too low in energy beside many of their compounds, so one that has been made can seem unstable, most of all where that element is among its competing phases.", "The magnetic orders were compared without spin–orbit coupling, which is strong on Ir, and can change which is lowest.", "r²SCAN can give a metal moments that are too large, or that the real one lacks, and can choose the wrong order."], "structure": {"cell": {"a": 4.035, "b": 12.123, "c": 5.751}, "sites": [["Fe", "2a", 0, 0, 0], ["Fe", "4i", 0, 0.333, 0], ["Fe", "4j", 0, 0.3354, 0.5], ["Co", "4l", 0, 0.5, 0.2385], ["Co", "8n", 0, 0.1696, 0.2465], ["Ir", "2d", 0, 0, 0.5]], "relaxed_in": "r²SCAN", "starting_structure": "a calculated one from the Alexandria database"}, "values": {"filled_shells": {"Fe 3d": {"electrons_per_atom": 6.6, "centre_eV": -3.49, "lower_mark_eV": -5.5, "upper_mark_eV": -1.7}, "Co 3d": {"electrons_per_atom": 7.7, "centre_eV": -3.03, "lower_mark_eV": -5.2, "upper_mark_eV": -1.4}, "Ir 5d": {"electrons_per_atom": 8.1, "centre_eV": -3.79, "lower_mark_eV": -6.0, "upper_mark_eV": -1.1}}, "states_at_the_fermi_level_per_eV_per_atom": 0.54, "mean_states_per_eV_per_atom_in_ranges_from_the_fermi_level": {"−1.5 to 0 eV": 0.51, "−0.3 to 0 eV": 0.46, "0 to 0.3 eV": 0.66, "0 to 1.5 eV": 1.13}, "shares_at_the_fermi_level_percent": {"Fe 3d": 35, "Co 3d": 34, "Ir 5d": 15, "the rest": 16}, "states_at_the_fermi_level_per_eV_per_atom_of_its_element": {"Fe 3d": 0.45, "Co 3d": 0.37, "Ir 5d": 0.96}}, "ground_state": {"method": "r²SCAN", "program": "our DFT code", "energy_above_hull_meV_per_atom": 18, "magnetic_order": "ferromagnetic"}, "notes_on_the_results": {"notes": ["Within 1.5 eV of the Fermi level the density of states, per eV and atom and averaged over about 0.1 eV, is highest (2.26) at +1.45 eV. Within 1.5 eV of the Fermi level it is lowest (0.21) at −0.65 eV."]}, "run_times": {"this_property": ["Our DFT code, r²SCAN single point with density of states (12 atoms, 486 k-points, 3,468-point k-mesh for the density of states, spin-polarised): 3.8 min on 16 vCPUs (Intel Xeon)."]}}